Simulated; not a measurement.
{"formula": "Mn4Co3Ni", "space_group": "I4/mmm", "property": "optical response and colour of a metal", "method": {"name": "r²SCAN", "program": "dft", "known_error": "In our tests on 21 metals, its reflectance near 633 nm missed the measured one by 4 percentage points in the median, but by 19 to 28 in copper, TiN and AuAl₂, and in an earlier test by 38 in VN."}, "notes": ["The spectrum is that of independent particles, without local fields or spin–orbit coupling. The free electrons' damping isn't calculated, but taken as 0.1 eV. The transitions between bands are smeared by 0.1 eV, and their lifetimes, which would smooth peaks and dips, are left out.", "A reflectance is a flat surface's at normal incidence, and the colour is that of its mirror reflection in daylight. They and ε are means over polarisations. The film is free-standing and has that mean ε, and the sunlight is AM1.5G. The sphere is far smaller than the wavelength, and a value for a range is a mean over photon energy.", "These are the figures of the magnetic order that is given, and can change much with that order. The plasma energy and colour can be far off if the moments are false.", "The lowest plasmon is taken as the first energy at which ε₁ rises through zero with an ε₂ under 2, or under 5 if that zero is sharp. The strongest peak of energy loss can lie far higher.", "The remaining notes are on the crystal's structure and ground state.", "r²SCAN puts the magnetic metals Cr, Fe and Co too low in energy beside many of their compounds, so one that has been made can seem unstable, most of all where that element is among its competing phases.", "r²SCAN can give a metal moments that are too large, or that the real one lacks, and can choose the wrong order.", "r²SCAN's large moments on Mn made several metals' volumes over 5% too large in our tests."], "values": {"unscreened_plasma_energy_of_free_electrons_eV": 4.2, "least_unscreened_plasma_energy_over_polarisations_eV": 4.08, "polarisation_of_plasmon_and_onset": "none, as they are those of the mean ε", "lowest_plasmon_eV": 7.86, "interband_onset_eV": null, "reflectance_percent": {"450 nm": 52, "550 nm": 49, "633 nm": 46, "650 nm": 46}, "permittivity_at_633_nm": {"ε1": 9.0, "ε2": 17}, "interband_ε2": {"0.5 eV": 38, "0.75 eV": 28, "1 eV": 22, "1.25 eV": 17, "1.5 eV": 14, "2 eV": 17, "3 eV": 23, "5 eV": 6.9}, "colour_CIELAB": {"L*": 75, "a*": -1, "b*": -3, "C*": 4}, "sunlight_absorbed_by_an_opaque_piece_percent": 45, "daylight_through_a_10_nm_film_percent": 22, "width_of_hyperbolic_range_eV": 0.0, "absorption_of_a_small_sphere_in_water_um2_per_um3": {"400 to 700 nm": 10, "700 to 1350 nm": 7.2}, "mean_interband_ε2_from_800_to_2500_nm": 22}, "structure": {"cell": {"a": 4.046, "c": 11.446}, "sites": [["Mn", "8g", 0, 0.5, 0.1266], ["Co", "2a", 0, 0, 0], ["Co", "4e", 0, 0, 0.25], ["Ni", "2b", 0, 0, 0.5]], "relaxed_in": "r²SCAN", "starting_structure": "a calculated one from the Alexandria database"}, "ground_state": {"method": "r²SCAN", "program": "dft", "energy_above_hull_meV_per_atom": 48, "magnetic_order": "ferromagnetic"}, "notes_on_the_results": {"notes": ["The free electrons' plasma energy is 4.20 eV (4.3 across c and 4.1 along c). The mean ε₁ first rises through zero at 1.38 eV, but with an ε₂ of 16 that is too damped to count as a plasmon. The lowest zero that is sharp, or has little loss, is the plasmon at 7.86 eV. By axis, the lowest plasmons are: 7.86 eV (a zero at 1.38 eV is too damped) across c and 7.54 eV (a zero at 1.38 eV is too damped) along c.", "Up to 8 eV, the mean ε₂ of the transitions between bands has a local peak of 23 at 2.9 eV. It is already over 1 at 0.3 eV, the lowest energy that is looked at, so no onset is given. A clear window, in which it stays under 1 just above the plasmon, is looked for only where the plasmon lies under 5 eV.", "Between 0.5 and 5 eV, a small sphere of it in water absorbs with its most prominent peak at 1.48 eV, where its cross-section for each volume is 9.2 μm² per μm³ and ε is 3.0 + 14i for the polarisation that absorbs most. By 5 eV that cross-section has risen further, to 70. The sphere's plasmon needs ε₁ near −3.5 and a small ε₂.", "From 3.09 eV to 3.19 eV, ε₁ is negative for one polarisation and positive for another. But to count as hyperbolic it has to be larger in size than ε₂ in both, and no such range is 0.05 eV wide. Within that stretch it comes nearest at 3.14 eV, where ε is −0.86 + 23i across c and 0.65 + 21i along c."]}, "run_times": {"this_property": ["r²SCAN single point with independent-particle optics (8 atoms, 864 k-points, 145 bands, k·p interpolation between the k-points, spin-polarised): 4.0 min on 4 vCPUs (AMD EPYC)."]}}